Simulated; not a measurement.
{"formula": "BeF2", "space_group": "P6_222", "property": "second-order optical susceptibility", "method": {"name": "the symmetry of the structure as r²SCAN relaxed it, within 0.03 Å", "program": "dft", "known_error": "It is exact for that structure, but the relaxation can lose a weak distortion, and can't find one that the starting structure's symmetry forbids."}, "notes": ["It is zero at low frequency, since the point group allows only d₁₄ = −d₂₅, which Kleinman's symmetry forbids there. At higher frequencies d₁₄ needn't be zero.", "The remaining notes are on the crystal's structure and ground state.", "A real form can lie above another if it is made at high pressure or temperature. DFT can also misrank two forms, as r²SCAN puts rutile above anatase, and hcp Co above bcc.", "The gap of a halide in r²SCAN is typically 25 to 35% too narrow, by our tests."], "caution": "Some of these results are doubtful; see the notes after them.", "structure": {"cell": {"a": 4.862, "c": 5.33}, "sites": [["Be", "3c", 0.5, 0, 0], ["F", "6j", 0.2093, 0.4186, 0.5]], "relaxed_in": "r²SCAN", "starting_structure": "a calculated one from the Materials Project"}, "values": {"powder_d_pm_per_V": 0.0, "largest_d_with_pump_and_harmonic_polarised_alike_pm_per_V": 0.0}, "ground_state": {"method": "r²SCAN", "program": "dft", "energy_above_hull_meV_per_atom": 10, "magnetic_order": "none"}, "notes_on_the_results": {"notes": ["A vibration at Γ is imaginary, at 61i cm⁻¹, so in r²SCAN the crystal would distort, unless zero-point motion or heat holds it. The values are for the structure as it stands.", "The remaining notes are on the crystal's structure and ground state.", "The crystal lies 10 meV per atom above another structure of this formula, a measured one (COD 4324085) in space group P3_121."]}}